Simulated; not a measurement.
{"formula": "ZrNBr", "space_group": "R-3m", "property": "Bader charges", "method": {"name": "r²SCAN+rVV10, with Bader's analysis of the density", "program": "our DFT code", "known_error": "In our tests on over 100 crystals, our DFT code's and VASP's mean charges of an element differed by 0.01 e in the median, and by about 0.3 e at most, in perchlorates, where our DFT code's match a calculation with all the electrons."}, "notes": ["A Bader charge is not an oxidation state: in a salt it's usually smaller, and in an alloy it also counts how the atoms share the space.", "Our own script averages the atoms' charges, and gives any maximum of the density on a bond between two like atoms of a non-metal or metalloid to those atoms.", "The remaining notes are on the crystal's structure and ground state.", "The gap in r²SCAN+rVV10 is typically 20 to 30% too narrow, by our tests."], "values": {"mean_charges_e": {"Zr": 2.34, "N": -1.69, "Br": -0.65}, "mean_basin_volumes_Å3": {"Zr": 11.4, "N": 13.5, "Br": 31.3}}, "structure": {"cell": {"a": 3.641, "c": 29.342}, "sites": [["Zr", "6c", 0, 0, 0.1224], ["N", "6c", 0, 0, 0.1961], ["Br", "6c", 0, 0, 0.3884]], "relaxed_in": "r²SCAN+rVV10", "starting_structure": "a calculated one from the Materials Project"}, "ground_state": {"method": "r²SCAN+rVV10", "program": "our DFT code", "energy_above_hull_meV_per_atom": 0, "magnetic_order": "none"}, "run_times": {"this_property": ["Our DFT code, r²SCAN+rVV10 single point with Bader charges (6 atoms, 432 k-points): 9 s on 4 vCPUs (AMD EPYC)."]}}